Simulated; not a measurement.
{"formula": "La2CoC", "space_group": "Pmmn", "property": "magnetic ground state among collinear orders", "method": {"name": "r²SCAN", "program": "dft", "known_error": "On metals of V to Ni other than oxides and halides in our tests, it told rightly whether a magnet has a net moment or is an antiferromagnet in 82 of 96, made strong magnets' net moments 14% too large on average, and gave moments to 13 of 22 that have no magnetic order. Its competing phases and elements may have used any of our builds. Put on one zero, their energies agreed within 0.13 meV per atom in nine of ten, but about one magnetic run in fifty ended in another state."}, "notes": ["The moments are spins alone, and a site's is that within a sphere whose radius is about 0.4 of its atom's shortest bond.", "r²SCAN puts the magnetic metals Cr, Fe and Co too low in energy beside many of their compounds, so one that has been made can seem unstable, most of all where that element is among its competing phases.", "Plain r²SCAN's moments in the antiferromagnetic metals that we tested were about right where the measured ones are large, but 1 to 2 μB too high where those are about 2 μB or less. Plain r²SCAN also gives moments, small or large, to many metals that have no magnetic order."], "caution": "Some of these results are doubtful; see the notes after them.", "structure": {"origin_choice": 2, "cell": {"a": 3.66, "b": 5.461, "c": 9.248}, "sites": [["La", "2a", 0.25, 0.25, 0.1181], ["La", "2b", 0.25, 0.75, 0.4094], ["Co", "2a", 0.25, 0.25, 0.8396], ["C", "2b", 0.25, 0.75, 0.1364]], "relaxed_in": "r²SCAN", "starting_structure": "a calculated one from the Alexandria database"}, "values": {"magnetic_order": "antiferromagnetic", "kind_of_order_is_decided_in_this_method": false, "net_moment_μB_per_formula_unit": 0.0, "site_moments_μB": {"Co": [0.52, -0.52]}, "list_of_orders": [{"order": "the ground state's order (spins opposed in all of the Co–Co pairs at 3.66 Å and none at 5.47 Å)", "energy_meV_per_magnetic_atom": -0.2}, {"order": "no moments", "energy_meV_per_magnetic_atom": 0}]}, "ground_state": {"method": "r²SCAN", "program": "dft", "energy_above_hull_meV_per_atom": 76}, "notes_on_the_results": {"notes": ["By their coarse meshes of k-points, the list's energies can be several meV off.", "Another structure of this formula, one from Alexandria in space group Immm, lies 71 meV per atom below the crystal.", "The magnetic order is undecided, since the lowest states are too close to rank with confidence. The values are for one of them. Spins are opposed in all of the Co–Co pairs at 3.66 Å and in half at 4.43 Å. The spins form alternating (102) layers, 2.9 Å apart. DFT often gives a metal weak moments that the real one lacks, so this one's may not be real.", "This is the lowest state found from nine collinear starts. The list's distances and energies, per Co, are from rougher runs with fewer k-points, on the structure relaxed from parallel spins. With the two compared states relaxed and with the full k-points, this state lies 2.6 meV per Co below the state without moments.", "In its magnetic order, a distortion strains the crystal by up to 0.2%, which is averaged out in the structure that is given."]}}